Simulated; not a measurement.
{"formula": "TlBa2Nb3O10", "space_group": "P4/mmm", "property": "effective masses", "method": {"name": "r²SCAN without spin–orbit coupling or phonons, as the bare bands' conductivity masses, averaged over each edge's carriers at 300 K", "program": "The DFT code and BoltzTraP2 26.3.1", "known_error": "In our tests against HSE06 with spin–orbit coupling, r²SCAN's mean masses were 8% off for the electrons of 12 semiconductors and 13% off for the holes of nine, which were mostly too light."}, "notes": ["A carrier's mass is the harmonic mean over directions.", "The distance to the next band is the least at one k-point, among the states within 0.1 eV of the edge.", "Values are capped at 50 mₑ. A heavier mass is only rough, and the interpolation's noise can make it far too light.", "The remaining notes are on the crystal's structure and ground state.", "The gap in r²SCAN is typically 20 to 30% too narrow, by our tests."], "structure": {"cell": {"a": 3.959, "c": 15.612}, "sites": [["Tl", "1a", 0, 0, 0], ["Ba", "2g", 0, 0, 0.3543], ["Nb", "1d", 0.5, 0.5, 0.5], ["Nb", "2h", 0.5, 0.5, 0.2045], ["O", "2e", 0, 0.5, 0.5], ["O", "2h", 0.5, 0.5, 0.092], ["O", "2h", 0.5, 0.5, 0.3739], ["O", "4i", 0, 0.5, 0.2303]], "relaxed_in": "r²SCAN", "starting_structure": "a calculated one, made by putting other elements into a structure from the Materials Project or the Crystallography Open Database and relaxing it with the learned potential PET-OMat"}, "values": {"electron_mass_mₑ": 0.45, "electron_masses_by_direction_mₑ": {"in the ab plane": 0.3, "along c": "over 50"}, "electron_density_of_states_mass_mₑ": 0.88, "effective_density_of_conduction_states_at_300_K_per_cm3": 2.1e+19, "conduction_bottom_at": "Z", "distance_to_the_next_conduction_band_eV": 0.48, "hole_mass_mₑ": 2.2, "hole_masses_by_direction_mₑ": {"in the ab plane": 1.4, "along c": "over 50"}, "hole_density_of_states_mass_mₑ": 4.0, "effective_density_of_valence_states_at_300_K_per_cm3": 2e+20, "valence_top_at": "M", "distance_to_the_next_valence_band_eV": 0.0}, "ground_state": {"method": "r²SCAN", "program": "dft", "energy_above_hull_meV_per_atom": 17, "magnetic_order": "none"}, "notes_on_the_results": {"notes": ["Electrons, whose edge lies at Z: 0.30 mₑ in the ab plane and over 100000 along c, with a harmonic mean of 0.45. Their density-of-states mass, with all bands and valleys, is 0.88 mₑ. At the edge's own wavevector, the next band lies 0.50 eV higher. Among the states within 0.1 eV of the edge, that vertical distance falls to about 0.48 eV.", "Holes, whose edge lies at M: 1.45 mₑ in the ab plane and over 1300 along c, with a harmonic mean of 2.18. Their density-of-states mass, with all bands and valleys, is 3.97 mₑ. Two bands meet at the edge, to within 5 meV."]}, "run_times": {"this_property": ["r²SCAN single point with band energies, 2 runs (16 atoms, 32 k-points): 10 s (bands at 2 k-points) and 22 s (bands at 40 k-points) on 4 vCPUs (Intel Xeon).", "r²SCAN single point with band energies, 5 runs (16 atoms, 32 k-points): from 7 s (bands at 153 k-points) to 19 s (bands at 93 k-points) on 16 vCPUs, summing to 68 s.", "BoltzTraP2, band interpolation and Boltzmann transport (16 atoms, 7 bands, 392 irreducible k-points): 13 s on 4 vCPUs (Intel Xeon).", "Together these used 21 vCPU-minutes."]}}